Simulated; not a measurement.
{"film": "amorphous In–Ga–Zn oxide (In:Ga:Zn = 3:1:2)", "defect": "one H in an oxygen vacancy", "method": "Plane-wave PAW DFT in VASP 6.6.1, with the potentials In_d, Ga_d_GW, Zn, O and H, at 450 eV, in a periodic amorphous cell of about 72 metal atoms, made self-consistent at the one k-point (¼, ¼, ¼). Each run begins with a rough one in PBEsol, which in a charged cell gives a BRMIX warning, as it starts from neutral atoms. Every run is a single point at a structure that r²SCAN relaxed in our DFT code, in a cell that a learned potential had quenched. A defect's structure is a minimum from a search about one site. It needn't be the lowest there, nor its charge the stable one. The cell has one defect for about 100 O, and a uniform background cancels any charge. Its O are matched to the perfect film's by the least movement, which also names any vacant site, and a distance from the defect is from the nearest of that site and its H. r²SCAN and LAK are meta-GGAs, and HSE06 is a screened hybrid. A quadrupole coupling, as NMR sees it, is C_Q = eQV_zz/h, where V_zz is the largest principal value in size of the electric field gradient at the nucleus, with the atoms at rest and no spin. η is that tensor's asymmetry, from 0 to 1, and near 1 the sign of C_Q means little. Q is 2.85783 for ²H, −25.58 for ¹⁷O, 772 for ¹¹⁵In, 107 for ⁷¹Ga and 122 for ⁶⁷Zn, in mb (Pyykkö, Mol. Phys. 116, 1328, 2018), the last good to 8%. The cores are frozen, so their polarisation is left out. The atoms described are any H, any hydroxyl's O, the nearest metal to any H on metal and, where electrons are trapped, the nearby metal or pair of metals whose spheres gain most s electrons in r²SCAN. Beside an H, those must also match the metals that hold the electrons in our DFT code. If that leaves no O or no metal, the most changed one is added, which is that within 4 Å whose 1s level the defect moves most, up or down. In, Ga and Zn count as bonded to O within 2.65, 2.35 and 2.5 Å, and to H within 2.45, 2.2 and 2.25, and H to O within 1.3.", "film's_making": "The film is modelled by 7 cubic, periodic and stoichiometric cells of 168 atoms, with no surface and no hydrogen of their own. A learned potential cooled each from a melt, at 10 K/ps from 1,900 to 700 K, at no pressure. 1 more of this film's cells was dropped for beginning to crystallise. r²SCAN relaxed the cells to zero pressure, though a cube keeps a shear stress of about 1 GPa, and aged them: it put a vacancy (neutral, and +2) or a proton at each O, or a hydride beside each metal atom, relaxed, undid that and relaxed again, and kept any form that was over 0.04 eV lower with no O–O or metal–metal bond. A wider search can still find lower ones. A sputtered or ALD film isn't made so, and its structure may differ.", "known_errors": "Against PySCF's r²SCAN with all electrons in 11 small molecules, the gradients at In, Ga and Zn were on average 10 to 12% too small with the usual potentials, and 2 to 4% with semicore ones, which free the next s and p shells. With either they were about 4% too small at O, and 3% too large at H. In four cells of amorphous InGaZnO₄, semicore potentials raised In's by 10%, Ga's by 9% and Zn's by 4%. No value here is corrected for that. In five defects' cells with the usual potentials, a cutoff of 600 eV or four k-points moved an element's in r²SCAN by under 1% on average. No larger cell was tried, and no second code has repeated a film.", "lab_check": "Against seven measured couplings of Zn, Ga and O in crystalline oxides and hydroxides, r²SCAN's median miss was 20%, which misses our bar of 15%, LAK's 20% and HSE06's 18%. r²SCAN's were 20 to 26% too small at three Ga, 43% at the one Zn, and up to 17% too large at three O. With semicore potentials, which we tried afterwards, its median miss was 18%. We found none at In or H, or in a film.", "series": "Quadrupole couplings: single H atoms in oxygen vacancies in amorphous In–Ga–Zn oxide (In:Ga:Zn = 3:1:2)", "cell": {"name": "cell 3, site 82", "atoms_with_no_defect": "In36 Ga12 Zn24 O96", "side_Å": 13.04, "film's_density_g/cm³": 6.19}, "charge": "+1", "hydrogen_is": "H on metal", "metals_about_the_vacant_site_in_the_perfect_film": "In3", "atoms_within_4_Å_of_the_defect_or_described_below,_by_their_numbers_in_this_cell,_xyz_in_Å": "the vacant site: -0.05 0.09 -0.11; H 167: 0.00 0.00 0.00; In 26: -0.87 -0.53 1.62; In 19: 1.52 -0.70 -1.14; In 18: -1.20 1.37 -1.47; O 124: -2.26 1.31 0.40; O 83: 0.46 0.36 -2.76; O 76: -0.28 -2.73 0.85; O 119: 0.16 -2.19 -1.98; O 85: 2.55 -1.48 0.57; O 75: 0.20 2.85 -1.56; O 158: 2.91 0.86 -0.93; O 96: -0.91 1.15 2.85; O 93: -2.39 -0.06 -2.52; O 100: 0.49 -1.41 3.05; Ga 42: -0.82 -3.25 -0.83; Zn 59: 1.53 -2.70 1.75; O 99: -2.48 -1.73 2.09; O 84: 2.61 0.85 2.54; In 28: 3.71 0.21 0.90; In 1: -0.86 -1.23 -3.64; Ga 40: 0.76 3.91 -0.15; In 35: -1.99 2.77 1.99", "nuclei": [{"nucleus": "²H of atom 167", "is": "an H on metal", "neighbours_(and_how_many_O_each_metal_has)": "In at 1.92 Å (5 O), In at 2.02 Å (5 O), In at 2.34 Å (5 O); nearest O at 2.64 and 2.82 Å", "C_Q_MHz": {"r²SCAN": 0.043, "LAK": 0.045, "HSE06": 0.045}, "η": {"r²SCAN": 0.58, "LAK": 0.59, "HSE06": 0.58}}, {"nucleus": "¹⁷O of atom 83", "is": "the most changed O within 4 Å", "neighbours_(and_how_many_O_each_metal_has)": "Ga at 1.88 Å (4 O), In at 2.20 Å (5 O), In at 2.25 Å (6 O), In at 2.33 Å (5 O)", "from_the_defect_Å": 2.71, "in_the_perfect_film": "Ga at 1.84 Å (4 O), In at 2.19 Å (6 O), In at 2.23 Å (6 O), In at 2.53 Å (6 O)", "moved_from_there_Å": 0.16, "in_the_perfect_film_in_r²SCAN": {"C_Q_MHz": -3.05, "η": 0.84}, "C_Q_MHz": {"r²SCAN": -2.49, "LAK": -2.4, "HSE06": -2.58}, "η": {"r²SCAN": 0.8, "LAK": 0.79, "HSE06": 0.81}}, {"nucleus": "¹¹⁵In of atom 26", "is": "the nearest metal to an H on metal", "neighbours": "O at 2.07, 2.08, 2.16, 2.41 and 2.61 Å; H at 1.92 Å; nearest metal Zn at 3.24 Å", "from_the_defect_Å": 1.92, "in_the_perfect_film": "O at 2.03, 2.08, 2.10, 2.16 and 2.49 Å; nearest metal Zn at 3.25 Å", "moved_from_there_Å": 0.05, "in_the_perfect_film_in_r²SCAN": {"C_Q_MHz": 210, "η": 0.72}, "C_Q_MHz": {"r²SCAN": -137, "LAK": -136, "HSE06": -145}, "η": {"r²SCAN": 0.9, "LAK": 0.9, "HSE06": 0.87}}], "other_atoms_within_4_Å": {"columns": "the atom (and its neighbours), its distance from the defect in Å, C_Q in MHz in the perfect film in r²SCAN, the same here in r²SCAN, LAK and HSE06, and η here in r²SCAN", "rows": ["In 19 (5 O and 1 H, was 6 O) 2.02 -177 115 114 122 0.90", "In 18 (5 O and 1 H, was 6 O) 2.20 209 -219 -219 -230 0.76", "O 124 (In4, was In3) 2.58 3.08 2.79 2.52 3.02 0.57", "O 76 (In2GaZn) 2.87 3.51 2.83 2.67 2.96 0.52", "O 119 (In3Ga) 2.95 2.19 -1.67 -1.59 -1.74 0.99", "O 85 (In3Zn) 3.00 1.18 1.68 -1.61 1.73 0.90", "O 75 (In2Ga) 3.13 5.10 5.20 4.86 5.42 0.31", "O 158 (In2Ga) 3.17 4.68 4.82 4.37 5.13 0.56", "O 96 (In2Zn) 3.21 2.90 3.31 2.87 3.57 0.54", "O 93 (In4) 3.37 3.45 3.53 3.33 3.70 0.57", "O 100 (In3Zn) 3.40 -1.21 1.21 1.19 1.30 0.89", "Ga 42 (4 O) 3.46 10.6 -12.5 -12.5 -13.1 0.68", "Zn 59 (5 O) 3.56 13.0 13.7 14.1 13.9 0.69", "O 99 (In4) 3.68 -2.74 -2.75 -2.50 -2.94 0.82", "O 84 (In3) 3.73 4.14 3.98 3.49 4.30 0.63", "In 28 (5 O) 3.82 269 258 256 270 0.71", "In 1 (6 O) 3.86 -161 -168 -167 -177 1.00", "Ga 40 (4 O) 3.91 -16.2 -16.8 -16.9 -17.6 0.09", "In 35 (5 O) 3.92 148 206 202 218 0.11"]}, "run_times": ["r²SCAN ground state, with core levels and field gradients, in VASP, 2 runs (168 atoms): 482 to 530 s each on 16 vCPUs (Intel Xeon).", "LAK ground state, with core levels and field gradients, in VASP (168 atoms): 987 s on 16 vCPUs (Intel Xeon).", "HSE06 ground state, with core levels and field gradients, in VASP (168 atoms): 3,769 s on 16 vCPUs (AMD EPYC)."]}